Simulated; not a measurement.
{"formula": "Cu6GeMoS8", "space_group": "F-43m", "property": "band gap", "method": {"name": "HSE06, without phonons or spin–orbit coupling, but for the values that name the coupling", "program": "dft", "known_error": "In our tests on nine compounds of Cu with an early transition metal, HSE06 was usually too wide, by 0.3 eV on average, and in two such oxides of Ag it was within 0.25."}, "notes": ["Whether the gap is direct is left open, since the calculated cell is nearly 8 copies of a smaller one, whose bands it folds together.", "The change that spin–orbit coupling makes to the gap is from HSE06 made self-consistent with it."], "caution": "The crystal's structure or ground state is in some doubt; see the notes after the results.", "structure": {"cell": {"a": 10.503}, "sites": [["Cu", "24f", 0.2492, 0, 0], ["Ge", "4c", 0.25, 0.25, 0.25], ["Mo", "4d", 0.75, 0.75, 0.75], ["S", "16e", 0.1264, 0.1264, 0.1264], ["S", "16e", 0.6263, 0.6263, 0.6263]], "relaxed_in": "r²SCAN", "starting_structure": "a calculated one, made by putting other elements into a structure from the Materials Project or the Crystallography Open Database and relaxing it with the learned potential PET-OMat"}, "values": {"band_gap_eV": 0.63, "gap_type": null, "least_direct_gap_eV": null, "band_gap_with_spin_orbit_eV": 0.63}, "ground_state": {"method": "r²SCAN", "program": "dft", "energy_above_hull_meV_per_atom": 47, "band_gap_eV": 0.14, "magnetic_order": "none"}, "notes_on_the_results": {"notes": ["The remaining notes are on the crystal's structure and ground state.", "The crystal lies 47 meV per atom above another structure of this formula, one built by analogy with a form of Cu₆GeWS₈, in space group P6_3mc."]}, "run_times": {"this_property": ["HSE06 single point with band energies, 2 runs (16 atoms, 4×4×4 k-mesh): 32 s (bands at 1 k-point) and 55 s (bands at 4 k-points) on 16 vCPUs (AMD EPYC).", "HSE06 single point (16 atoms, 4×4×4 k-mesh): 22 s on 16 vCPUs (AMD EPYC).", "r²SCAN+SOC single point with band energies (16 atoms, 4×4×4 k-mesh, with a search for the band edges over many further k-points): 16 s on 16 vCPUs (AMD EPYC).", "HSE06+SOC single point with band energies, 3 runs (16 atoms, 4×4×4 k-mesh): from 4.4 min (bands at 3 k-points) to 4.9 min (bands at 6 k-points) on 32 vCPUs (AMD EPYC), summing to 14 min.", "Together these used 8.0 vCPU-hours."]}}